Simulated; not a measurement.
{"formula": "MgPd8As2", "space_group": "Cm", "property": "plasma frequency and Fermi velocity", "method": {"name": "r²SCAN", "program": "The DFT code and BoltzTraP2 26.3.1", "known_error": "In our tests on 28 metals, its plasma frequencies missed the measured ones by 13% in the median and were mostly too high, most of all in the magnets Fe and FeSn, at 1.7 and 2.6 times the measured."}, "notes": ["BoltzTraP2 interpolated the bands from 982 irreducible k-points. The sums over the Fermi surface are at 300 K, without spin–orbit coupling. The plasma frequency is Drude's, unscreened. All electrons are taken to have one mean free path λ, which isn't calculated. Correlations that make electrons heavier are left out."], "structure": {"cell": {"a": 6.787, "b": 12.766, "c": 4.887, "beta": 126.07}, "sites": [["Mg", "2a", 0, 0, 0], ["Pd", "2a", 0.3884, 0, 0.6908], ["Pd", "2a", 0.5898, 0, 0.3703], ["Pd", "4b", 0.2538, 0.3105, 0.7759], ["Pd", "4b", 0.27, 0.1732, 0.2484], ["Pd", "4b", 0.4842, 0.3809, 0.4821], ["As", "4b", 0.0373, 0.3407, 0.0454]], "relaxed_in": "r²SCAN", "starting_structure": "a calculated one from the Alexandria database"}, "values": {"plasma_frequency_eV": 3.48, "rms_fermi_velocity_1e5_m_per_s": 4.39, "resistivity_times_mean_free_path_1e-16_ohm_m2": 18.7, "lowest_plasma_frequency_eV": 2.85, "highest_plasma_frequency_eV": 4.04, "resistivity_times_mean_free_path_along_best_axis_1e-16_ohm_m2": 14.3, "resistivity_times_mean_free_path_along_worst_axis_1e-16_ohm_m2": 26.9}, "ground_state": {"method": "r²SCAN", "program": "dft", "energy_above_hull_meV_per_atom": 58, "magnetic_order": "none"}, "notes_on_the_results": {"notes": ["The plasma frequency is 4.04 eV at 6° from c, 3.45 along b and 2.85 at 6° from the normal to the bc plane, with a root mean square of 3.48. On their own k-mesh, these sums have 0.38 states per eV and atom at the Fermi level.", "The resistivity times λ is 14.3 × 10⁻¹⁶ Ω m² at 4° from c, 18.7 along b and 26.9 at 4° from the normal to the bc plane, with a harmonic mean of 18.7."]}, "run_times": {"this_property": ["r²SCAN single point with band energies, 5 runs (11 atoms, 280 k-points): from 21 s (bands at 366 k-points) to 56 s (bands at 320 k-points) on 16 vCPUs, summing to 3.5 min.", "BoltzTraP2, band interpolation and Boltzmann transport, 3 runs (11 atoms, 5 bands): from 3 s (139 irreducible k-points) to 4 s (982 irreducible k-points) on 4 vCPUs (AMD EPYC), summing to 10 s.", "Together these used 57 vCPU-minutes."]}}